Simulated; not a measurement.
{"formula": "Pb3ZrTi2O9", "space_group": "Cm", "property": "point defect", "of": {"defect": "N on O's site", "site": ["O", "4b", 0.1962, 0.2527, -0.0254]}, "method": {"name": "HSE06 supercell at one k-point, with the atoms held where r²SCAN left them after a search in PBEsol, and corrected for its size", "program": "VASP 6.6.1, with our DFT code for the band gap and the permittivities, and pydefect 0.10.1 for the correction"}, "notes": ["Only the nearest neighbours are listed, so longer bonds may be left out.", "In such a compound of Pb and Ti, HSE06's gap may be too wide as well as too narrow, and the levels' depths err with it.", "The remaining notes are on the crystal's structure and ground state.", "The gap in r²SCAN is typically 20 to 30% too narrow, by our tests."], "caution": "Some of these results are doubtful; see the notes after them.", "values": {"host_band_gap_eV": 3.38, "stable_charges": [3, 2, -1], "transition_levels": [{"charges": "+3/+2", "above_valence_band_eV": 0.29, "below_conduction_band_eV": 3.09}, {"charges": "+2/-1", "above_valence_band_eV": 0.98, "below_conduction_band_eV": 2.4}]}, "structure": {"cell": {"a": 10.277, "b": 5.603, "c": 7.035, "beta": 85.87}, "sites": [["Pb", "2a", 0, 0, 0], ["Pb", "2a", 0.3346, 0, 0.3257], ["Pb", "2a", 0.6577, 0, 0.6918], ["Zr", "2a", 0.976, 0, 0.4957], ["Ti", "2a", 0.3055, 0, 0.8242], ["Ti", "2a", 0.6511, 0, 0.1651], ["O", "2a", 0.1192, 0, 0.6615], ["O", "2a", 0.4409, 0, -0.0332], ["O", "2a", 0.7878, 0, 0.3039], ["O", "4b", 0.0345, 0.2623, 0.297], ["O", "4b", 0.1962, 0.2527, -0.0254], ["O", "4b", 0.358, 0.2449, 0.6414]], "relaxed_in": "r²SCAN", "starting_structure": "a calculated one from the Materials Project"}, "ground_state": {"method": "r²SCAN", "program": "our DFT code", "energy_above_hull_meV_per_atom": 20, "magnetic_order": "none"}, "notes_on_the_results": {"notes": ["Charges from +3 to −1 were calculated, in a supercell of 90 atoms whose images lie 10.3 Å apart. There, at one mean-value k-point, away from Γ, VASP relaxed 21 defect structures with PBEsol, and then, with r²SCAN, the best at each charge that the defect held. A relaxation stops, often at its first step in the second functional, once it is predicted to gain under 4 meV more in the first or 8 meV in the second, and that gain is counted. One that runs out of steps may have up to 50 meV left. The size correction (after Kumagai and Oba) uses a static permittivity of 22 to 172 by axis. Of three sites it is on the one that is lowest at a charge of −1, by 0.09 and 0.39 eV in PBEsol. Its other charges were started only there, and on another site its levels may differ. Of the six sites that O has, only three were calculated.", "VASP then ran HSE06 on six of the defect's structures and on the perfect cell, with the atoms held. Those are the states that were stable in r²SCAN or might become so, and the hybrid hasn't tested any other charge. The valence-band top is the perfect cell's highest level, moved by r²SCAN's step from its k-point to the true top, and the gap of 3.4 eV is HSE06's by our DFT code. These values leave out spin–orbit coupling, which narrows the ground state's gap by 0.03 eV.", "As the Fermi level rises through the gap, the defect's charge goes from +3 to +2, then −1. (+3/+2) lies 0.29 eV above the valence-band top and 3.09 eV below the conduction-band bottom. (+2/−1) lies 0.98 eV above the valence-band top and 2.40 eV below the conduction-band bottom. It takes more than one electron at once (negative U), and there the charge +1 lies 0.58 eV higher and 0 lies 0.27 eV higher.", "Counting from the valence-band top, the study from r²SCAN's energies, in the same gap, has (+3/+2) at 0.39 eV; (+2/−1) at 0.87 eV.", "At a charge of −1, it has 2 Ti at 1.93 to 1.98 Å, where O had 2 Ti at 1.96 to 2.05 Å. At a charge of +2, with one unpaired electron and 60% of the atoms' spin on one N, it has 1 O at 1.38 Å and 1 Ti at 2.00 Å, where O had 2 Ti at 1.96 to 2.05 Å (of which 1 Ti is now 2.98 Å away), and lies 1.2 Å off the site. At a charge of +3, it has 1 O at 1.31 Å and 1 Ti at 2.07 Å, where O had 2 Ti at 1.96 to 2.05 Å (of which 1 Ti is now 3.18 Å away), and lies 1.5 Å off the site.", "At a charge of +3, HSE06 leaves a force of 1.2 eV/Å, net of any in the perfect cell, on an atom, so that state might gain up to some tenths of an eV by relaxing.", "That near the valence-band top, and at so high a charge, (+3/+2) may not lie in the gap at all, given the error of the correction for the cell's size."], "on_the_method": {"known_error": "Only two deep acceptors' levels were checked, which were 0.06 and 0.13 eV deeper than measured."}}, "run_times": {"this_property": ["Our DFT code, r²SCAN single point (15 atoms, 48 k-points): 14 s on 4 vCPUs (Intel Xeon).", "Our DFT code, HSE06 single point with band energies (15 atoms, 48 k-points, bands at 4 k-points): 63 s on 16 vCPUs (AMD EPYC).", "Our DFT code, r²SCAN single point with band energies (15 atoms, 90 k-points, bands at 4 k-points): 22 s on 4 vCPUs (Intel Xeon).", "Our DFT code, r²SCAN DFPT Γ-point phonons, permittivity and Born charges with their ground state (15 atoms, 48 k-points, further k-points of its own for the field's response): 40 s on 16 vCPUs (AMD EPYC).", "Our DFT code, r²SCAN DFPT Γ-point phonons with their ground state (15 atoms, 240 k-points): 98 s on 16 vCPUs (AMD EPYC).", "pydefect, finite-size charge corrections, 36 runs: 2 to 5 s each on 4 vCPUs (AMD EPYC), summing to 1.9 min.", "Its runs, timed or not, include those on the perfect crystal, and the semilocal search for the defect's structures."]}}